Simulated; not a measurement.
{"formula": "Sr2CdRhO6", "space_group": "P2_1/c", "property": "relaxed structure and formation energy", "method": {"name": "r²SCAN", "program": "dft", "known_error": "On oxides and halides in our tests, it missed measured formation enthalpies by 0.07 eV per atom and volumes by 1% on average. Its competing phases and elements may have used any of our builds. Put on one zero, their energies agreed within 0.13 meV per atom in nine of ten, but about one magnetic run in fifty ended in another state."}, "notes": ["A learned potential took the relaxation's first steps, and DFT finished it. No distortion of lower symmetry was looked for, except any that an order of spins or orbitals brings, so the crystal may be unstable against one.", "The hull is built from a list of measured and predicted phases of these elements, in the same method. Most of those were relaxed by a learned potential and then loosely by DFT, which in a few left the potential's cell as it was.", "In our tests the cohesive energies of 22 transition metals missed by 0.4 eV per atom on average, and a compound carries its elements' errors in proportion.", "A label such as O1 counts that element's sites, in the structure's order.", "The formation energy is relative to fcc Sr (ferromagnetic in r²SCAN, unlike the real metal; the moments lower that metal by about 8 meV per Sr atom), hcp Cd, fcc Rh and O₂ molecules.", "Our list of phases has no other structure of this formula, so none was compared.", "Its gap is called direct or indirect in the zone of the magnetic cell, which is twice as large as the crystal's primitive cell and folds its bands.", "The calculation leaves out spin–orbit coupling, which is strong on Rh, and can change or remove the moments, and with them the order and any gap.", "r²SCAN can choose the wrong magnetic order, or give one to a crystal that really has none."], "caution": "Some of these results are doubtful; see the notes after them.", "values": {"formation_energy_eV_per_atom": -1.816, "energy_above_hull_meV_per_atom": 4, "cohesive_energy_eV_per_atom": 4.53, "band_gap_eV": 0.74, "gap_is_direct": false, "least_direct_gap_eV": 0.79, "density_g_per_cm3": 6.01, "volume_Å3_per_atom": 13.44, "magnetic_order": "antiferromagnetic", "kind_of_order_is_decided_in_this_method": true, "net_moment_μB_per_formula_unit": 0.0, "dimensions_of_bonding": 3, "is_polar": false, "nearest_neighbours_Å": {"Rh–O": 1.93, "Cd–O": 2.23, "Sr–O": 2.49}, "neighbours": {"Sr": "8 O at 2.49 to 2.84 Å [1 more O at 3.28 Å]", "Cd": "6 O (2 at 2.23, 2 at 2.26 and 2 at 2.27 Å) [CdO₆ octahedron]", "Rh": "6 O (4 at 1.93 and 2 at 1.94 Å) [RhO₆ octahedron]", "O1": "1 Rh at 1.93 Å, 1 Cd at 2.23 Å and 2 Sr at 2.49 and 2.55 Å", "O2": "1 Rh at 1.93 Å, 1 Cd at 2.26 Å and 3 Sr (1 at 2.51, 1 at 2.75 and 1 at 2.83 Å)", "O3": "1 Rh at 1.94 Å, 1 Cd at 2.27 Å and 3 Sr (1 at 2.51, 1 at 2.73 and 1 at 2.84 Å)"}, "shortest_distances_of_other_pairs_Å": {"Sr–Cd": 3.32, "Sr–Rh": 3.32, "Sr–Sr": 3.99}, "lowest_mixture_of_other_formulas": [{"formula": "Sr3CdRhO6", "space_group": "R-3c", "share_of_atoms": 0.629, "formation_energy_eV_per_atom": -2.232, "structure_is_by_analogy": true}, {"formula": "Sr2Rh3O8", "space_group": "C2/m", "share_of_atoms": 0.186, "formation_energy_eV_per_atom": -1.652, "structure_is_from": "Alexandria"}, {"formula": "O2", "space_group": "C2/m", "share_of_atoms": 0.1, "formation_energy_eV_per_atom": -0.028, "structure_is_from": "the Materials Project"}, {"formula": "CdO", "space_group": "Fm-3m", "share_of_atoms": 0.086, "formation_energy_eV_per_atom": -1.257, "structure_is_from": "the Materials Project"}], "energy_above_that_mixture_meV_per_atom": 4}, "structure": {"cell": {"a": 5.698, "b": 5.832, "c": 9.876, "beta": 125.01}, "sites": [["Sr", "4e", 0.26, 0.0482, 0.7496], ["Cd", "2a", 0, 0, 0], ["Rh", "2d", 0.5, 0, 0.5], ["O", "4e", 0.1884, 0.0242, 0.2697], ["O", "4e", 0.2663, 0.6878, 0.0397], ["O", "4e", 0.3618, 0.2279, 0.0458]], "relaxed_in": "r²SCAN", "before_relaxation": {"source": "a calculated one from the Alexandria database", "space_group": "P2_1/c", "cell": {"a": 5.76, "b": 5.956, "c": 9.993, "beta": 125.04}, "sites": [["Sr", "4e", 0.2613, 0.0538, 0.7491], ["Cd", "2a", 0, 0, 0], ["Rh", "2d", 0.5, 0, 0.5], ["O", "4e", 0.1796, 0.031, 0.2692], ["O", "4e", 0.2649, 0.6843, 0.0425], ["O", "4e", 0.3716, 0.226, 0.0512]]}}, "notes_on_the_results": {"notes": ["Through its 8 O, Sr shares faces with 1 Cd and 1 Rh, edges with 4 Sr, 2 Cd and 2 Rh, and corners with 6 Sr, 1 Cd and 1 Rh. Through its 6 O, Cd shares faces with 2 Sr, edges with 4 Sr, and corners with 2 Sr and 6 Rh. Through its 6 O, Rh shares faces with 2 Sr, edges with 4 Sr, and corners with 2 Sr and 6 Cd.", "Without a U, the gap in r²SCAN of a compound with moments on an open d shell can be several times too narrow."]}, "run_times": {"relaxation_and_ground_state": ["The learned potential PET-MAD, first guess at the structure, which DFT may not use (20 atoms): 19 s on 4 vCPUs (AMD EPYC).", "r²SCAN single point, 3 runs (20 atoms): from 13 s (48 k-points, light settings) to 41 s (36 k-points, spin-polarised) on 4 vCPUs (Intel Xeon), summing to 74 s.", "r²SCAN single point, 13 runs (spin-polarised): from 5 s (20 atoms, 48 k-points, light settings) to 96 s (40 atoms, 96 k-points) on 16 vCPUs, summing to 6.6 min.", "r²SCAN relaxation (20 atoms, 72 k-points, spin-polarised, 5 steps): 23 s on 16 vCPUs (Intel Xeon).", "r²SCAN single point with band energies, 2 runs (40 atoms, 96 k-points, spin-polarised): 65 s (bands at 50 k-points) and 5.0 min (bands at 109 k-points) on 16 vCPUs.", "Together these used 3.6 vCPU-hours."]}}